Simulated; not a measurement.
{"formula": "Sr3GaSn2", "space_group": "Pnma", "property": "Bader charges", "method": {"name": "r²SCAN, with Bader's analysis of the density", "program": "our DFT code", "known_error": "In our tests on over 100 crystals, our DFT code's and VASP's mean charges of an element differed by 0.01 e in the median, and by about 0.3 e at most, in perchlorates, where our DFT code's match a calculation with all the electrons."}, "notes": ["Sites are numbered by element in the order of the structure's list, and are given only where an element's atoms differ by 0.05 e or more.", "A Bader charge is not an oxidation state: in a salt it's usually smaller, and in an alloy it also counts how the atoms share the space.", "Our own script averages the atoms' charges, and gives any maximum of the density on a bond between two like atoms of a non-metal or metalloid to those atoms.", "Electrons between the atoms, as in an electride, count as an atom's unless the density has a maximum there.", "The values leave out spin–orbit coupling."], "structure": {"cell": {"a": 13.159, "b": 4.554, "c": 13.644}, "sites": [["Sr", "4c", 0.0648, 0.25, 0.1204], ["Sr", "4c", 0.2016, 0.25, 0.7927], ["Sr", "4c", 0.3802, 0.25, 0.0502], ["Ga", "4c", 0.145, 0.25, 0.3456], ["Sn", "4c", 0.3035, 0.25, 0.4841], ["Sn", "4c", 0.4725, 0.25, 0.8185]], "relaxed_in": "r²SCAN", "starting_structure": "a calculated one from the Alexandria database"}, "values": {"mean_charges_e": {"Sr": 1.32, "Ga": -0.82, "Sn": -1.58}, "charges_of_unlike_sites_e": {"Sn1": -1.74, "Sn2": -1.42}, "mean_basin_volumes_Å3": {"Sr": 23.3, "Ga": 31.3, "Sn": 51.6}}, "ground_state": {"method": "r²SCAN", "program": "our DFT code", "energy_above_hull_meV_per_atom": 61, "magnetic_order": "none"}, "run_times": {"this_property": ["Our DFT code, r²SCAN single point with Bader charges (24 atoms, 108 k-points): 78 s on 16 vCPUs (Intel Xeon)."]}}